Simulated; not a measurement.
{"step": "CH* → C* + H*", "face": "C49-TiSi₂(021)", "about": "Part of a network of reactions for the thermal atomic layer deposition of TiSi2 on itself. The slab was cut from the crystal at rev-vdW-DF2's lattice (a = 3.537, b = 13.585, c = 3.572 Å), and is 8.6 Å thick, with its lowest 56% of atoms held and Si outermost. In rev-vdW-DF2 it had the lowest surface energy, by only 0.1%, of 34 endings of 9 low-index faces that aren't polar, each in its smallest cell, at chemical potentials midway between those of the film's equilibria with its two neighbouring solids. In rev-vdW-DF2's tests of this slab with Cl, CO and an adatom, a finer k-mesh than the energies' moved an energy of adsorption by up to 0.010 eV (0.7%), a wider cell (where the site was the same) by 0.01 eV (0.8%), and more held layers by 0.04 eV (3.3%), where the percentages are of those energies' mean size. By rev-vdW-DF2's static energies this ending would take up more Si even at the film's Si-poor limit, so a lone fragment here binds to a face that would probably be partly covered. The solid TiSi2 of a cycle's reactions is the usual form, against which this one's static energy is -0.015 eV an atom in rev-vdW-DF2. The film is taken to be this form of the crystal, though it may grow in another, or be amorphous.", "method": "Plane-wave PAW DFT in our DFT code. rev-vdW-DF2 made the structures and vibrations, from starts that learned potentials proposed, and r²SCAN+rVV10, optB88-vdW and RPBE are single points on those structures. optB88-vdW is close kin to rev-vdW-DF2, so their agreement shows little, and RPBE has no dispersion, so it binds large fragments too weakly. A star marks what is adsorbed. Each fragment is alone in its cell on a clean face, where a film that grows is crowded and rough. Energies are electronic, with no zero-point energy unless they say so. The slab is Ti30Si60, with its lowest 50 atoms held, in a cell of 1.36 nm² by 22.5 Å, with a dipole correction. Its k-mesh is 2×2 shifted for structures and 3×3 for energies, which are extrapolated from a Gaussian smearing of 0.2 eV. Each energy had a search for lower electronic states. rev-vdW-DF2's also tested for a magnet, and the other methods have spin only where it found one. Wavenumbers are with the slab held still, so by the reduced mass the stretch of a bond to one of its atoms is too low, by up to about half where that atom is much the lighter. Reactants and products are each at their lowest found, and apart, from runs that aren't among those timed here. Atoms count as bonded within 1.22 times the sum of their covalent radii plus 0.1 Å, and hollows of different stacking aren't told apart.", "search": "The learned potential PET-MAD began 18 scans and 40 guesses with the bonds half made, and refined the lowest, which it also tried at 24 other places. Another learned potential climbed from 32 copies of the lowest tops. DFT tried 3 of the lowest paths, and a lower one may exist. Moves between sites and conformers are taken to be faster than the step. One calculator jumped between all these structures, which is the likely cause of any warning on its trajectory's energy.", "known_errors": ["Against 15 barriers of small molecules on Ru, Rh, Ir and NiAl, derived from measurements (three are those of functionals that match molecular beams, one of them RPBE), the mean absolute error was 0.41 eV (46% of the mean size) in rev-vdW-DF2, 0.50 (55%) in r²SCAN+rVV10, 0.35 (39%) in optB88-vdW and 0.16 (18%) in RPBE. On average rev-vdW-DF2 put the 7 from the gas 0.56 eV (77%) too low, the 5 splittings on the surface 0.29 eV (31%) too low and the 3 recombinations 0.28 eV (22%) too high. In rev-vdW-DF2, 29 differences between them of over 0.2 eV (0.87 on average) were 58% off, and 86% had the right sign. So rev-vdW-DF2 missed our pass mark (0.2 eV and 25%, with differences under 50% off and 85% right in sign). RPBE met it. Trends between faces are barely tested. No measured case had a halogen, a precursor or a large ligand, or was on Mo or a silicide.", "A random 162 steps were searched again on PET-MAD alone, about three times as hard and from another seed. In rev-vdW-DF2 its top was over 0.1 eV lower (about 14% of a typical barrier) in 24, and that much higher in 11. Only 10 of the lower ones were converged saddles that lead to the products, and those were at most 0.5 eV lower.", "As a test of the program alone, VASP made r²SCAN+rVV10 single points on the same structures for 1099 steps of smaller fragments without spin. Its barriers differed from our DFT code's by a mean 0.004 eV (0.6% of their mean size), and by at most 0.03."], "outcome": "The top is a saddle that was converged on DFT's forces, with a negative curvature along its mode. DFT relaxations from its two sides gave the structures before and after it. Those could stop at 0.05 eV/Å, so either may be a shelf and no true minimum.", "top_above_the_reactants_eV": {"rev-vdW-DF2": 1.5, "r²SCAN+rVV10": 1.67, "optB88-vdW": 1.51, "RPBE": 1.57, "range": "0.17 eV, 11% of their mean size (0.17 eV without RPBE)"}, "reaction_energy_eV": {"rev-vdW-DF2": 0.19, "r²SCAN+rVV10": 0.19, "optB88-vdW": 0.15, "RPBE": 0.3, "range": "0.15 eV, 72% of their mean size (0.04 eV without RPBE)", "signs": "agree"}, "rates": {"about": "By transition-state theory, at kT/h over the highest in free energy of the top and the two sides, with no tunnelling, diffusion or count of equivalent paths. Where two fragments meet, a constant is per site, and is to be multiplied by both coverages. The adsorbate's atoms vibrate harmonically on a rigid slab, with imaginary modes and those under 50 cm⁻¹ raised to that, which understates the entropy of what is loosely bound.", "°C": [200, 300, 400], "forward": {"rev-vdW-DF2_zero_point_change_to_the_top_eV": -0.15, "rev-vdW-DF2_prefactor_over_the_top_at_300_°C_per_s": "8.4e+12", "log10_rate_constant_per_s": {"rev-vdW-DF2": [-1.5, 1.1, 2.9], "r²SCAN+rVV10": [-3.3, -0.5, 1.6], "optB88-vdW": [-1.6, 1.0, 2.8], "RPBE": [-2.3, 0.4, 2.3], "range": [1.8, 1.6, 1.3], "range_without_RPBE": [1.8, 1.6, 1.3]}}, "backward": {"rev-vdW-DF2_zero_point_change_to_the_top_eV": -0.06, "rev-vdW-DF2_prefactor_over_the_top_at_300_°C_per_s": "9.2e+12", "log10_rate_constant_per_s": {"rev-vdW-DF2": [-0.4, 2.0, 3.7], "r²SCAN+rVV10": [-2.2, 0.5, 2.4], "optB88-vdW": [-0.9, 1.6, 3.3], "RPBE": [0.0, 2.3, 3.9], "range": [2.2, 1.8, 1.5], "range_without_RPBE": [1.8, 1.5, 1.3]}}}, "in_rev-vdW-DF2": {"apart": {"CH*": "C to 2 Si and 2 Ti", "C*": "C to 2 Si and 2 Ti", "H*": "H to 1 Si"}, "along_the_path": {"before": {"eV_against_the_top_on_the_structures_mesh": -1.45, "parting_C1–H2_Å": 1.1, "bonded": "C to 2 Si and 2 Ti"}, "top": {"eV_against_the_top_on_the_structures_mesh": 0.0, "parting_C1–H2_Å": 1.61, "bonded": "C to 2 Si and 2 Ti; H to 1 Ti"}, "after": {"eV_against_the_top_on_the_structures_mesh": -0.7, "parting_C1–H2_Å": 2.63, "bonded": "C to 2 Si and 2 Ti; H to 1 Si and 1 Ti"}}, "at_the_top": {"bonds_to_the_slab_Å": {"C1–Si(s)": [1.81, 1.84], "C1–Ti(s)": [2.18, 2.5], "H2–Ti(s)": [1.84]}, "bader_charge_e": -2.15, "bader_charges_e": {"C1": -2.01, "H2": -0.14}, "work_function_eV": {"clean": 4.95, "with_it": 4.89}, "d_band_centre_of_the_bonded_atoms_when_clean_eV": 1.01, "largest_move_of_a_slab_atom_Å": 0.41, "wavenumbers_cm-1": "1209i 307 371 658 825 1330", "structure_Å": "C1 0.00 0.00 0.19; H2 1.47 -0.63 0.33; Ti(s) -1.68 1.08 -1.30; Ti(s) 0.95 -1.23 -1.34; Si(s) 0.71 1.65 -0.04; Si(s) -1.37 -1.23 0.15"}}, "run_times": ["a search for a fragment's poses with the learned potential PET-MAD (92 atoms): 155 s on 16 vCPUs (Intel Xeon).", "a search for a step's saddles with the learned potential PET-MAD (92 atoms): 981 s on 16 vCPUs (Intel Xeon).", "rev-vdW-DF2 search for a saddle and its ends in our DFT code, with the learned potential PET-MAD choosing the steps (92 atoms): 670 s on 16 vCPUs (Intel Xeon).", "rev-vdW-DF2 relaxation of a slab in our DFT code (90 atoms): 52 s on 16 vCPUs (Intel Xeon).", "rev-vdW-DF2 single point on a slab in our DFT code, with a search for lower electronic states, 3 runs (90 to 92 atoms): 19 to 453 s each on 16 vCPUs (AMD EPYC, Intel Xeon).", "r²SCAN+rVV10 single point on a slab in our DFT code, with a search for lower electronic states, 2 runs (90 to 92 atoms): 174 to 239 s each on 16 vCPUs (Intel Xeon).", "optB88-vdW single point on a slab in our DFT code, with a search for lower electronic states, 2 runs (90 to 92 atoms): 46 to 48 s each on 16 vCPUs (AMD EPYC).", "RPBE single point on a slab in our DFT code, with a search for lower electronic states, 2 runs (90 to 92 atoms): 59 to 104 s each on 16 vCPUs (Intel Xeon).", "searches for saddles and their ends with a learned potential, and not DFT (92 atoms): 9 s on one shared H100.", "rev-vdW-DF2 force constants of an adsorbate by finite differences in our DFT code (92 atoms): 171 s on 16 vCPUs (AMD EPYC)."]}